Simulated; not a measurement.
{"formula": "Cu3VS4", "space_group": "P-43m", "property": "the electronic and static permittivities, Born charges and optical vibrations at Γ", "method": {"name": "the dielectric response, starting from the crystal as relaxed in LDA", "program": "our DFT code", "run_in": "LDA", "as_run": ["Our DFT code calculated the response to a field and the vibrations at Γ by perturbation theory in LDA, for the relaxed crystal."], "by_quantity": ["birefringence: LDA, of the electrons alone, at long wavelengths; in size", "refractive index: LDA, of the electrons alone, at long wavelengths"], "in_general": "Perturbation theory gives the electronic permittivity and, except in most magnets, the Born charges. Where it can't take the ground state's functional, another stands in. Harmonic vibrations give the ions' part. Against measurements, r²SCAN's electronic permittivity was typically 5% off (HSE06's 2%), at worst 31% high or 66% low, and the top frequency 3%. Across 120 crystals, r²SCAN's static permittivity was typically 4% off below 20, and 21% above. Our DFT code gives the electrons' response and force constants. A repeat uses VASP. Our own scripts take slopes where runs give only forces or Berry phases, impose symmetry and sum rules, find the modes, and apply Gonze and Lee's formulas.", "caveats": ["In our tests r²SCAN's ε∞ was 7% above measurement in GaAs, but 29% in Cu₂O, whose band edge has d states."]}, "notes": ["Our DFT code calculated the response to a field and the vibrations at Γ by perturbation theory in LDA, for the relaxed crystal."], "caution": "Some of these results are doubtful; see the notes after them.", "values": {"electronic_permittivity": 7.83, "static_permittivity": 8.2, "refractive_index": 2.797, "birefringence": 0, "lowest_optical_vibration_at_Γ_in_cm⁻¹": 99, "highest_vibration_at_Γ_without_the_longitudinal_shift_in_cm⁻¹": 460, "highest_vibration_at_Γ_with_the_longitudinal_shift_in_cm⁻¹": 465}, "structure": {"cell": {"a": 5.243}, "sites": [["Cu", "3c", 0, 0.5, 0.5], ["V", "1b", 0.5, 0.5, 0.5], ["S", "4e", 0.259, 0.259, 0.259]], "relaxed_in": "LDA", "starting_structure": "a measured one from the Crystallography Open Database"}, "notes_on_the_results": {"notes": ["Electronic permittivity ε∞, with the ions held: 7.83. Well below the gap and above the vibrations, the mean gives a refractive index of 2.797. In LDA, whose gaps are usually too narrow, the least direct gap is only 1.44 eV, so the index and the figures that follow from it may be too large. In our tests r²SCAN's ε∞ was 7% above measurement in GaAs, but 29% in Cu₂O, whose band edge has d states.", "Born charges in e, as means over directions: Cu +0.12 (principal values −0.13, +0.24 and +0.24), V +1.18, S −0.38 (principal values −1.68, +0.27 and +0.27).", "Static permittivity, with the ions free and the cell held: 8.20. Of the 0.37 that the ions add to the mean, 0.19 comes from the vibration at 460 cm⁻¹ (kinetic energy 51% V and 46% S), 0.14 from that at 228 cm⁻¹ (42% S, 32% Cu and 26% V) and 0.04 from that at 311 cm⁻¹ (76% S and 23% Cu). The polar vibrations' mean frequency, weighted by what each adds and taken over inverse squares, is 306 cm⁻¹.", "Optical vibrations at Γ, without the longitudinal shift, in cm⁻¹: 99 (×3), 174* (×3), 228* (×3), 295 (×3), 311* (×3), 327 (×2), 396, 460* (×3). Those marked * are infrared-active. The lowest one's kinetic energy is 82% Cu and 18% S, and the highest one's 51% V and 46% S. With the field that a long polar wave brings, the highest frequency in any direction is 465 cm⁻¹."], "on_the_method": {"caveats": ["In LDA, whose gaps are usually too narrow, the least direct gap is only 1.44 eV, so the index and the figures that follow from it may be too large."]}}, "run_times": {"this_calculation": ["Our DFT code, LDA DFPT Γ-point phonons, permittivity and Born charges with their ground state (8 atoms, 256 k-points, 256-point k-mesh for the field's response in a reduced basis, 600-point k-mesh for the sum of the electric susceptibility): 54 s on 16 vCPUs (AMD EPYC)."]}}